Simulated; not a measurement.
{"formula": "Sc3Zr", "space_group": "Imm2", "property": "relaxed structure and formation energy", "method": {"name": "r²SCAN", "program": "dft", "known_error": "On alloys and other crystals with few anions or none in our tests, it missed measured formation enthalpies by 0.05 eV per atom and volumes by 1.5% on average. Its competing phases and elements may have used any of our builds. Put on one zero, their energies agreed within 0.13 meV per atom in nine of ten, but about one magnetic run in fifty ended in another state."}, "notes": ["A learned potential took the relaxation's first steps, and DFT finished it. No distortion of lower symmetry was looked for, except any that an order of spins or orbitals brings, so the crystal may be unstable against one.", "The hull is built from a list of measured and predicted phases of these elements, in the same method. Most of those were relaxed by a learned potential and then loosely by DFT, which in a few left the potential's cell as it was.", "In our tests the cohesive energies of 22 transition metals missed by 0.4 eV per atom on average, and a compound carries its elements' errors in proportion.", "The states at the Fermi level are averaged over about 0.1 eV.", "A label such as Sc1 counts that element's sites, in the structure's order.", "The formation energy is relative to hcp Sc (ferromagnetic in r²SCAN, unlike the real metal; the moments lower that metal by about 40 meV per Sc atom) and ω-Zr (lower in r²SCAN than its usual form)."], "caution": "Some of these results are doubtful; see the notes after them.", "structure": {"cell": {"a": 3.273, "b": 10.348, "c": 5.745}, "sites": [["Sc", "2a", 0, 0, 0], ["Sc", "4d", 0, 0.2497, 0.3244], ["Zr", "2b", 0, 0.5, 0.9884]], "relaxed_in": "r²SCAN", "before_relaxation": {"source": "a calculated one from the Alexandria database", "space_group": "Imm2", "cell": {"a": 3.27, "b": 10.26, "c": 5.718}, "sites": [["Sc", "2a", 0, 0, 0], ["Sc", "4d", 0, 0.2489, 0.3308], ["Zr", "2b", 0, 0.5, 0.9926]]}}, "values": {"formation_energy_eV_per_atom": 0.014, "energy_above_hull_meV_per_atom": 19, "cohesive_energy_eV_per_atom": 4.43, "band_gap_eV": 0.0, "states_at_fermi_level_per_eV_per_atom": 1.09, "unenhanced_sommerfeld_coefficient_mJ_per_K2_per_mol_of_atoms": 2.56, "density_g_per_cm3": 3.86, "volume_Å3_per_atom": 24.32, "magnetic_order": "ferromagnetic", "kind_of_order_is_decided_in_this_method": true, "net_moment_μB_per_formula_unit": 1.04, "dimensions_of_bonding": 3, "is_polar": true, "nearest_neighbours_Å": {"Sc–Sc": 3.19, "Sc–Zr": 3.2}, "neighbours": {"Sc1": "8 Sc (2 at 3.19, 4 at 3.23 and 2 at 3.27 Å) and 4 Zr (2 at 3.25 and 2 at 3.36 Å) [anticuboctahedron]", "Sc2": "9 Sc at 3.19 to 3.31 Å and 3 Zr (2 at 3.20 and 1 at 3.23 Å) [anticuboctahedron]", "Zr": "10 Sc at 3.20 to 3.36 Å and 2 Zr at 3.27 Å [anticuboctahedron]"}, "lowest_mixture_of_other_formulas": [{"formula": "Sc", "share_of_atoms": 0.719}, {"formula": "ScZr8", "space_group": "P6/mmm", "share_of_atoms": 0.281, "formation_energy_eV_per_atom": -0.02, "structure_is_by_analogy": true}], "energy_above_that_mixture_meV_per_atom": 19}, "notes_on_the_results": {"notes": ["Another structure of this formula, one from OQMD in space group Pmmn, lies 9 meV per atom above the crystal.", "DFT often gives a metal weak moments that the real one lacks, so this one's may not be real."]}, "run_times": {"relaxation_and_ground_state": ["The learned potential PET-MAD, first guess at the structure, which DFT may not use (4 atoms): 16 s on 4 vCPUs (AMD EPYC).", "r²SCAN single point, 9 runs: from 11 s (4 atoms, 324 k-points, light settings) to 74 s (8 atoms, 162 k-points, spin-polarised, light settings) on 4 vCPUs (AMD EPYC), summing to 4.6 min.", "r²SCAN single point, 5 runs (spin-polarised, light settings): from 20 s (8 atoms, 200 k-points) to 87 s (16 atoms, 81 k-points) on 16 vCPUs (AMD EPYC), summing to 3.1 min.", "r²SCAN relaxation, 6 runs (spin-polarised): from 21 s (4 atoms, 432 k-points, 6 steps) to 2.8 min (16 atoms, 600 k-points, 2 steps) on 16 vCPUs (AMD EPYC), summing to 7.5 min.", "r²SCAN single point with band energies (4 atoms, 2,400 k-points, bands at 372 k-points, spin-polarised): 32 s on 16 vCPUs (AMD EPYC).", "Together these used 3.3 vCPU-hours."]}}